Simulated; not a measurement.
{"formula": "MnAs2Se4", "space_group": "C2/m", "property": "refractive index and optical absorption", "method": {"name": "r²SCAN+rVV10 by independent particles, moved to HSE06's gap, without excitons, local fields, phonons or spin–orbit coupling", "program": "dft", "known_error": "We have no test on magnets, and in our tests on 54 other crystals with direct gaps over 1.2 eV, it missed the refractive index measured below the gap by 3% on average."}, "notes": ["In a magnet one shift for all transitions is crude, and those within an ion's own shell, which colour many such crystals, are missing. Local fields would lower the index and the absorption most for light polarised perpendicular to its chains.", "The onsets share the error of HSE06's gap. In our tests on eight chalcogenides of divalent manganese, HSE06 missed the measured gap by 0.3 eV on average, and was about 1 eV too narrow in the one oxide.", "The remaining notes are on the crystal's structure and ground state.", "A non-collinear magnetic order, of which none was calculated, may be lower.", "Without a U, the gap in r²SCAN+rVV10 of a compound with moments on an open d shell can be several times too narrow.", "r²SCAN+rVV10 can choose the wrong magnetic order, or give one to a crystal that really has none."], "caution": "Some of these results are doubtful; see the notes after them.", "structure": {"cell": {"a": 13.154, "b": 3.76, "c": 14.923, "beta": 115.92}, "sites": [["Mn", "2a", 0, 0, 0], ["Mn", "2d", 0, 0.5, 0.5], ["As", "4i", 0.1418, 0, 0.3822], ["As", "4i", 0.2386, 0, 0.8751], ["Se", "4i", 0.1598, 0, 0.5516], ["Se", "4i", 0.1706, 0, 0.1799], ["Se", "4i", 0.3831, 0, 0.0449], ["Se", "4i", 0.497, 0, 0.3188]], "relaxed_in": "r²SCAN+rVV10", "starting_structure": "a guess, made by putting other elements into another crystal's structure, and relaxing or resizing it with learned potentials"}, "values": {"refractive_index_at_long_wavelengths": 3.59, "electronic_permittivity": 12.9, "refractive_index_at_589_nm": 4.75, "refractive_index_at_589_nm_by_polarisation": {"at 37° from c": 4.27, "at 11° from a": 4.69, "along b": 5.25}, "birefringence_at_long_wavelengths": 0.603, "birefringence_at_589_nm": 0.981, "abbe_number": null, "onset_of_direct_absorption_at_1_per_μm_eV": 1.51, "onset_above_band_gap_eV": 0.3, "onset_of_direct_absorption_at_10_per_μm_eV": 2.01, "direct_absorption_at_589_nm_per_μm": 16, "efficiency_of_an_ideal_solar_cell_0.5_μm_thick_by_direct_absorption_percent": 24.3}, "ground_state": {"method": "r²SCAN+rVV10", "program": "dft", "energy_above_hull_meV_per_atom": 19, "magnetic_order": "antiferromagnetic"}, "notes_on_the_results": {"notes": ["Every transition is moved up by 0.61 eV, which makes the least direct gap 1.37 eV, as in HSE06. The band gap in HSE06 is 1.21 eV, and without phonons nothing is absorbed between the two.", "The transition across r²SCAN+rVV10's least direct gap is weak: its Kane energy 2|p|²/m is 0.01 eV, as a mean over polarisations. The first transition at that point whose mean Kane energy is 1 eV or more lies 0.91 eV higher.", "Some polarisation reaches 1 per μm at 1.48 eV, and at 1.63 eV all of them do, a spread of 0.15 eV. The first polarisation lies along b and the last at 47° from a, 90° apart.", "Up to 8 eV, the mean ε₂, smoothed by 0.1 eV, has peaks of 17 at 3.0 eV and 17 at 3.7 eV.", "Light of 589 nm lies above the direct gap, so the index there is the real part of a complex one, which we haven't tested and which can change fast with the wavelength. The mean index rises by 0.0732 from 656 to 486 nm, for an Abbe number of 51.3, which doesn't count, since the crystal absorbs at or near those wavelengths.", "Sunlight (AM1.5G) offers 39.4 mA/cm² above the band gap of 1.21 eV, of which a film 500 nm thick on a mirror, with no reflection at its front, absorbs 29.0 by direct transitions. With only the radiative loss of a perfect absorber with that gap, a film's efficiency would be 24.3%."]}, "run_times": {"this_property": ["HSE06 single point with band energies (28 atoms, 18 k-points, bands at 9 k-points, spin-polarised): 2.0 min on 32 vCPUs (Intel Xeon).", "r²SCAN+rVV10 single point with independent-particle optics (28 atoms, 72 k-points, 360 bands, k·p interpolation between the k-points, spin-polarised): 4.2 min on 16 vCPUs (AMD EPYC).", "r²SCAN+rVV10 single point with independent-particle optics (28 atoms, 72 k-points, 1 k-point for the optics, 61 empty bands, spin-polarised): 88 s on 16 vCPUs (AMD EPYC).", "Together these used 2.6 vCPU-hours."]}}